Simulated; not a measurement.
{"formula": "LiCaGaF6", "space_group": "P-31c", "property": "phonon spectrum", "method": {"name": "harmonic phonons by finite displacements in r²SCAN", "program": "The DFT code for the forces and phonopy 4.13 for the interpolation, with our own scripts for the force constants and sums", "known_error": "In our tests of r²SCAN on insulators without moments, the highest optical frequency at Γ, without any longitudinal shift, was typically 1.3% from the measured one (91 crystals) and the entropy at 298 K 1.2% (62), with nine in ten within about 6 and 4%, but one soft polar mode was 30% too low."}, "notes": ["The force constants are from frozen waves at 4 distinct wavevectors, on a superlattice that is at least 10 Å across.", "The LO–TO splitting is from Born charges and ε∞ found by perturbation theory with r²SCAN.", "The optical frequencies at Γ are without the shift of the longitudinal modes.", "The sums over the modes are given whether or not the crystal survives to each temperature, and leave out anharmonicity and thermal expansion.", "An instability between the calculated wavevectors could be missed, as could a weak one to a uniform strain.", "The Debye temperature is that of a Debye spectrum with the same mean frequency, and can lie far from the usual one, which rests on the sound waves.", "The dispersion's lines are in the reciprocal axes of the conventional cell, and run from Γ up to the wave that doubles the primitive cell. A point with * is interpolated, which is least sure for the lowest branches, and can make a real mode imaginary. At ζ = 0 the longitudinal modes have their shift for that direction.", "The remaining notes are on the crystal's structure and ground state.", "The gap of a halide in r²SCAN is typically 25 to 35% too narrow, by our tests."], "values": {"has_imaginary_modes": false, "highest_frequency_cm-1": 599, "optical_frequencies_at_gamma_cm-1": [91, 91, 114, 121, 121, 130, 157, 157, 167, 167, 186, 186, 213, 217, 219, 219, 222, 245, 247, 250, 250, 256, 274, 274, 275, 275, 292, 330, 330, 337, 337, 341, 356, 370, 380, 380, 380, 383, 383, 410, 410, 414, 414, 487, 495, 495, 498, 498, 550, 563, 587], "highest_longitudinal_frequency_at_gamma_cm-1": 599, "frequencies_at_zone_boundary_cm-1": {"A": [59, 59, 59, 59, 82, 82, 139, 139, 139, 139, 176, 176, 176, 176, 176, 176, 216, 216, 238, 238, 238, 238, 249, 249, 273, 273, 273, 273, 300, 300, 333, 333, 333, 333, 368, 368, 372, 372, 382, 382, 382, 382, 412, 412, 412, 412, 497, 497, 497, 497, 556, 556, 594, 594], "M": [60, 72, 78, 97, 110, 111, 115, 130, 135, 136, 156, 165, 180, 182, 194, 195, 202, 208, 213, 213, 235, 255, 260, 266, 270, 278, 281, 283, 295, 296, 301, 304, 318, 321, 329, 347, 376, 382, 387, 406, 412, 416, 429, 442, 445, 446, 486, 487, 503, 506, 516, 548, 566, 570], "L": [78, 78, 95, 95, 110, 110, 122, 122, 134, 134, 140, 140, 187, 187, 193, 193, 210, 210, 213, 213, 247, 247, 260, 260, 272, 272, 284, 284, 291, 291, 313, 313, 317, 317, 334, 334, 383, 383, 398, 398, 411, 411, 424, 424, 457, 457, 484, 484, 502, 502, 538, 538, 565, 565]}, "dispersion_cm-1": {"(ζ, 0, 0)": {"ζ = 0": [0, 0, 0, 91, 91, 114, 121, 123, 130, 157, 157, 167, 179, 186, 189, 213, 217, 219, 219, 222, 245, 247, 250, 250, 256, 274, 275, 275, 292, 302, 330, 330, 337, 341, 356, 365, 370, 380, 380, 380, 383, 384, 410, 414, 414, 455, 487, 495, 498, 498, 550, 563, 587, 589], "ζ = 1/4*": [43, 71, 82, 97, 99, 103, 119, 131, 132, 143, 145, 153, 183, 184, 187, 195, 204, 219, 224, 227, 242, 243, 251, 259, 266, 275, 280, 282, 294, 295, 317, 323, 325, 328, 342, 346, 377, 380, 383, 393, 403, 404, 418, 427, 431, 452, 483, 498, 500, 501, 549, 550, 562, 582], "ζ = 1/2": [60, 72, 78, 97, 110, 111, 115, 130, 135, 136, 156, 165, 180, 182, 194, 195, 202, 208, 213, 213, 235, 255, 260, 266, 270, 278, 281, 283, 295, 296, 301, 304, 318, 321, 329, 347, 376, 382, 387, 406, 412, 416, 429, 442, 445, 446, 486, 487, 503, 506, 516, 548, 566, 570]}, "(ζ, ζ, 0)": {"ζ = 0": [0, 0, 0, 91, 91, 114, 121, 123, 130, 157, 157, 167, 179, 186, 189, 213, 217, 219, 219, 222, 245, 247, 250, 250, 256, 274, 275, 275, 292, 302, 330, 330, 337, 341, 356, 365, 370, 380, 380, 380, 383, 384, 410, 414, 414, 455, 487, 495, 498, 498, 550, 563, 587, 589], "ζ = 1/3*": [89, 89, 106, 107, 107, 112, 112, 115, 121, 121, 125, 143, 182, 182, 182, 199, 211, 211, 239, 239, 245, 252, 252, 260, 273, 278, 278, 279, 294, 294, 298, 298, 327, 327, 328, 331, 382, 392, 392, 402, 414, 414, 420, 420, 450, 463, 481, 481, 507, 507, 517, 551, 564, 564], "ζ = 1/2": [60, 72, 78, 97, 110, 111, 115, 130, 135, 136, 156, 165, 180, 182, 194, 195, 202, 208, 213, 213, 235, 255, 260, 266, 270, 278, 281, 283, 295, 296, 301, 304, 318, 321, 329, 347, 376, 382, 387, 406, 412, 416, 429, 442, 445, 446, 486, 487, 503, 506, 516, 548, 566, 570]}, "(0, 0, ζ)": {"ζ = 0": [0, 0, 0, 91, 91, 114, 121, 121, 154, 157, 157, 167, 167, 186, 186, 213, 219, 219, 219, 222, 245, 247, 250, 250, 256, 274, 274, 275, 275, 330, 330, 337, 337, 341, 346, 369, 370, 380, 380, 380, 383, 383, 410, 410, 414, 414, 495, 495, 498, 498, 550, 563, 587, 599], "ζ = 1/4*": [31, 31, 45, 81, 81, 106, 127, 127, 151, 151, 159, 170, 170, 182, 182, 202, 214, 218, 226, 226, 243, 247, 247, 254, 272, 273, 273, 275, 275, 324, 331, 331, 336, 336, 359, 369, 370, 378, 381, 381, 383, 383, 410, 410, 413, 413, 496, 496, 498, 498, 552, 561, 590, 598], "ζ = 1/2": [59, 59, 59, 59, 82, 82, 139, 139, 139, 139, 176, 176, 176, 176, 176, 176, 216, 216, 238, 238, 238, 238, 249, 249, 273, 273, 273, 273, 300, 300, 333, 333, 333, 333, 368, 368, 372, 372, 382, 382, 382, 382, 412, 412, 412, 412, 497, 497, 497, 497, 556, 556, 594, 594]}}, "density_of_states": {"bin_width_cm-1": 40, "percent_of_modes": [0, 3, 9, 9, 8, 9, 11, 11, 7, 8, 8, 3, 8, 3, 4]}, "mean_frequency_cm-1": 295, "mean_frequency_by_element_cm-1": {"Li": 369, "Ca": 225, "Ga": 260, "F": 300}, "debye_temperature_of_the_mean_frequency_K": 565, "widest_gap_cm-1": 0, "zero_point_energy_meV_per_atom": 54.8, "vibrational_free_energy_meV_per_atom": {"50 K": 55, "100 K": 53, "200 K": 43, "298 K": 24, "600 K": -72, "1000 K": -256}, "vibrational_entropy_J_per_K_mol_atoms": {"50 K": 1.3, "100 K": 5.3, "200 K": 14.4, "298 K": 22.0, "600 K": 37.8, "1000 K": 50.1}, "isochoric_heat_capacity_J_per_K_mol_atoms": {"50 K": 3.1, "100 K": 9.0, "200 K": 17.2, "298 K": 20.7, "600 K": 23.7, "1000 K": 24.5}, "isochoric_specific_heat_at_298_K_J_per_g_K": 0.807, "mean_on_site_force_constant_N_per_m": {"Li": 59, "Ca": 142, "Ga": 389, "F": 123}, "rms_displacement_along_one_axis_at_298_K_Å": {"Li": 0.122, "Ca": 0.09, "Ga": 0.083, "F": 0.112}, "rms_displacement_along_one_axis_at_0_K_Å": {"Li": 0.086, "Ca": 0.049, "Ga": 0.039, "F": 0.064}, "rms_displacement_by_axis_at_298_K_Å": {"Li": {"c": 0.14, "perpendicular to c": 0.111}, "Ca": {"c": 0.081, "perpendicular to c": 0.095}, "Ga": {"c": 0.087, "perpendicular to c": 0.08}, "F": {"c": 0.117, "perpendicular to c": 0.109}}}, "structure": {"cell": {"a": 5.065, "c": 9.771}, "sites": [["Li", "2c", "1/3", "2/3", 0.25], ["Ca", "2b", 0, 0, 0], ["Ga", "2d", "2/3", "1/3", 0.25], ["F", "12i", 0.017, 0.3665, 0.6407]], "relaxed_in": "r²SCAN", "starting_structure": "a calculated one from the Materials Project"}, "ground_state": {"method": "r²SCAN", "program": "dft", "energy_above_hull_meV_per_atom": 0, "magnetic_order": "none"}, "notes_on_the_results": {"notes": ["The zone's boundary is listed only where a wave doubles the cell. The softest mode there has 54% of its kinetic energy on F, 31% on Ga and 12% on Ca, and moves the atoms mostly perpendicular to c.", "The spectrum has no gap wider than 6 cm⁻¹."]}, "run_times": {"this_property": ["r²SCAN single point (18 atoms, 96 k-points): 11 s on 4 vCPUs (AMD EPYC).", "r²SCAN single point, 47 runs: from 8 s (18 atoms, 96 k-points) to 26 s (36 atoms, 48 k-points) on 16 vCPUs (AMD EPYC), summing to 13 min.", "r²SCAN DFPT permittivity and Born charges with their ground state (18 atoms, 48 k-points, further k-points of its own for the field's response): 10 s on 16 vCPUs (AMD EPYC).", "phonopy, phonon spectrum and thermal properties from given force constants (18 atoms): 5 s on 4 vCPUs (AMD EPYC).", "phonopy, phonon density of states from given force constants (18 atoms): 3 s on 4 vCPUs (AMD EPYC).", "phonopy, phonon dispersion from given force constants (18 atoms): 2 s on 4 vCPUs (AMD EPYC).", "Together these used 3.4 vCPU-hours."]}}